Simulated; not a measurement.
{"fragment": "Ni(CH3CH(CH2)CH3)(tmeda)Cl", "formula": "NiC10H25N2Cl", "abbreviations": {"CH3CH(CH2)CH3": "isobutyl, C4H9", "tmeda": "tetramethylethylenediamine, C6H16N2"}, "face": "NiAl(110)", "about": "Part of a network of reactions for the thermal atomic layer deposition of NiAl on itself. The slab was cut from the crystal at rev-vdW-DF2's lattice (a = 2.881 Å), and is 6.2 Å thick, with its lowest 50% of atoms held and Al and Ni outermost. In rev-vdW-DF2 it had the lowest surface energy of 8 endings of 5 low-index faces that aren't polar, each in its smallest cell, at chemical potentials midway between those of the film's equilibria with its two neighbouring solids. In rev-vdW-DF2's tests of this slab with Cl, CO and an adatom, a finer k-mesh than the energies' moved an energy of adsorption by up to 0.02 eV (1.2%), a wider cell (where the site was the same) by 0.01 eV (1.1%), and more held layers by 0.04 eV (2.9%), where the percentages are of those energies' mean size.", "method": "Plane-wave PAW DFT. rev-vdW-DF2 made the structures and vibrations, from starts that learned potentials proposed, and r²SCAN+rVV10, optB88-vdW and RPBE are single points on those structures. optB88-vdW is close kin to rev-vdW-DF2, so their agreement shows little, and RPBE has no dispersion, so it binds large fragments too weakly. A star marks what is adsorbed. Each fragment is alone in its cell on a clean face, where a film that grows is crowded and rough. Energies are electronic, with no zero-point energy unless they say so. The slab is Al56Ni56, with its lowest 56 atoms held, in a cell of 1.64 nm² by 25 Å, with a dipole correction. Its k-mesh is 2×2 shifted for structures and 3×3 for energies, which are extrapolated from a Gaussian smearing of 0.2 eV. Each energy had a search for lower electronic states. rev-vdW-DF2's also tested for a magnet, and the other methods have spin only where it found one. Free molecules and solids were relaxed in rev-vdW-DF2 too, in cells and meshes of their own, and each method has one cutoff for them and the slab. Atoms count as bonded within 1.22 times the sum of their covalent radii plus 0.1 Å, and hollows of different stacking aren't told apart. Wavenumbers are with the slab held still, so by the reduced mass the stretch of a bond to one of its atoms is too low, by up to about half where that atom is much the lighter.", "search": "The learned potential PET-MAD relaxed 112 starts, which were made by docking it at random sites. It then tried 96 changes to the lowest. Another learned potential relaxed 144 more starts. DFT relaxed 4 of the proposed structures.", "known_errors": ["Against 9 binding energies of H, O and small molecules on Ru, Rh and Ir, derived from measurements, the mean absolute error was 0.33 eV (29% of the mean size) in rev-vdW-DF2, 0.49 (43%) in r²SCAN+rVV10, 0.33 (29%) in optB88-vdW and 0.29 (25%) in RPBE. In rev-vdW-DF2, all of them were too strong. RPBE's error is mostly that of NH₃ and two alkanes, which it binds too weakly or not at all. In rev-vdW-DF2, 7 differences between them of over 0.2 eV (0.61 on average) were 25% off, and 100% had the right sign. So rev-vdW-DF2 missed our pass mark (0.2 eV and 25%, with differences under 50% off and 85% right in sign). Trends between faces are barely tested. No measured case had a halogen, a precursor or a large ligand, or was on Mo or a compound.", "In all 26 whole reactions that were checked against tabulated enthalpies (of metal halides, carbonyls and RuO₄), all four methods put the way from the gaseous precursor to the film too far uphill, by a mean 1.6 to 1.9 eV a molecule (47% to 57% of the mean size). Their spread doesn't show this error, and how it's shared among the steps is unknown.", "A random 75 early fragments were searched again, about three times as hard and from another seed. In rev-vdW-DF2 that found a state over 0.1 eV lower (3% of a mean formation energy) in 6 of them, by at most 0.8 eV. The larger ones among them had had about 50 to 65 starts on PET-MAD, where later ones have 112."], "first_starts_that_became_something_else_on_PET-MAD": {"Ni(CH3CH(CH2)CH3)(tmeda)* + Cl*": 15, "Ni(CH3CH(CH2)CH3)Cl* + tmeda*": 2, "Ni(tmeda)* + CH3CH(CH2)CH3* + Cl*": 1}, "formation_energy_eV": {"reaction": "Ni(solid) + 10 CH4(g) + 2 NH3(g) + HCl(g) → Ni(CH3CH(CH2)CH3)(tmeda)Cl* + 11 H2(g)", "rev-vdW-DF2": 6.96, "r²SCAN+rVV10": 7.76, "optB88-vdW": 6.55, "RPBE": 10.98, "range": "4.43 eV, 55% of their mean size (1.21 eV without RPBE)", "signs": "agree"}, "in_rev-vdW-DF2": {"bonded": "Cl to 1 Al", "bonds_to_the_slab_Å": {"Cl39–Al(s)": [2.44]}, "own_bonds_Å": {"Ni1–C2": 1.93, "C2–C5": 1.53, "C5–C7": 1.54, "C5–C11": 1.53, "Ni1–N19": 2.12, "C15–N19": 1.48, "N19–C20": 1.48, "N19–C24": 1.48, "C24–C27": 1.51, "Ni1–N30": 1.98, "C27–N30": 1.5, "N30–C31": 1.49, "N30–C35": 1.49, "Ni1–Cl39": 2.19}, "bader_charge_e": -0.09, "bader_charges_e": {"Ni1": 0.62, "C2": -0.16, "C5": 0.08, "C7": 0.01, "C11": 0.02, "C15": 0.3, "N19": -0.94, "C20": 0.28, "C24": 0.31, "C27": 0.29, "N30": -0.9, "C31": 0.28, "C35": 0.3, "Cl39": -0.67}, "work_function_eV": {"clean": 4.87, "with_it": 3.36}, "largest_move_of_a_slab_atom_Å": 0.21, "wavenumbers_cm-1": "30 32 37 46 50 61 67 87 92 105 148 161 182 188 196 219 225 228 234 238 256 267 277 282 287 293 303 331 379 391 398 419 433 451 466 498 582 603 703 757 791 801 897 920 923 936 941 965 969 986 999 1024 1044 1050 1077 1080 1101 1121 1145 1148 1168 1189 1191 1213 1228 1261 1268 1286 1308 1330 1336 1354 1366 1371 1383 1390 1407 1413 1423 1423 1423 1426 1429 1436 1442 1443 1445 1446 1447 1448 1454 1463 2824 2879 2900 2906 2907 2910 2911 2912 2920 2921 2937 2967 2975 2976 2979 2990 2991 2991 2994 2997 3025 3030 3046 3057 3063", "poses_and_their_eV_above_it_on_the_structures_mesh": [["Cl to 1 Al", 0.0], ["Cl to 1 Al", 0.04]], "structure_Å": "Ni1 0.00 0.00 3.69; C2 -0.64 1.80 3.39; H3 -0.83 1.85 2.30; H4 -1.61 1.91 3.90; C5 0.27 2.95 3.83; H6 1.11 3.03 3.12; C7 -0.51 4.27 3.80; H8 0.15 5.12 4.03; H9 -0.96 4.45 2.81; H10 -1.33 4.25 4.54; C11 0.86 2.73 5.23; H12 1.49 3.58 5.54; H13 0.06 2.62 5.98; H14 1.49 1.82 5.27; C15 2.00 -1.61 5.20; H16 1.77 -0.89 5.99; H17 2.80 -1.20 4.57; H18 2.34 -2.56 5.65; N19 0.80 -1.84 4.37; C20 1.15 -2.76 3.26; H21 1.57 -3.70 3.66; H22 1.89 -2.27 2.61; H23 0.27 -2.98 2.65; C24 -0.29 -2.44 5.18; H25 -0.17 -3.53 5.26; H26 -0.22 -2.03 6.20; C27 -1.61 -2.08 4.55; H28 -2.46 -2.48 5.13; H29 -1.67 -2.50 3.53; N30 -1.73 -0.59 4.43; C31 -2.91 -0.33 3.55; H32 -2.72 -0.72 2.55; H33 -3.09 0.75 3.48; H34 -3.80 -0.81 3.97; C35 -1.99 0.00 5.76; H36 -1.14 -0.16 6.43; H37 -2.14 1.08 5.65; H38 -2.91 -0.45 6.20; Cl39 1.86 0.46 2.64; Al(s) 1.66 0.50 0.21"}, "run_times": ["a search for a fragment's poses with the learned potential PET-MAD (151 atoms): 1,267 s on 16 vCPUs (Intel Xeon).", "relaxations with a learned potential, and not DFT (151 atoms): 28 s on one shared H100.", "rev-vdW-DF2 relaxation of a slab, 5 runs (112 to 151 atoms): 39 to 777 s each on 16 vCPUs (AMD EPYC, Intel Xeon).", "rev-vdW-DF2 single point on a slab, with a search for lower electronic states, 3 runs (112 to 151 atoms): 30 to 441 s each on 16 vCPUs (AMD EPYC).", "r²SCAN+rVV10 single point on a slab, with a search for lower electronic states, 2 runs (112 to 151 atoms): 181 to 352 s each on 16 vCPUs (AMD EPYC).", "optB88-vdW single point on a slab, with a search for lower electronic states, 2 runs (112 to 151 atoms): 49 to 332 s each on 16 vCPUs (AMD EPYC, Intel Xeon).", "RPBE single point on a slab, with a search for lower electronic states, 2 runs (112 to 151 atoms): 39 to 86 s each on 16 vCPUs (AMD EPYC).", "rev-vdW-DF2 force constants of an adsorbate by finite differences in the DFT code, 7 runs (151 atoms): 885 to 1,516 s each on 16 vCPUs (AMD EPYC, Intel Xeon)."]}